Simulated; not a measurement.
{"formula": "AuGaS2", "space_group": "Pc", "property": "spin–orbit splittings at the band edges", "method": {"name": "r²SCAN with spin–orbit coupling", "program": "dft", "known_error": "In our tests on 11 semiconductors with no atom heavier than tellurium, r²SCAN's split-off energies were typically 5% under the measured ones (in Carrier and Wei, arXiv:cond-mat/0403409), while its gaps are usually too narrow, and its spin splittings have had only one test against measurement (Sakano et al., arXiv:1205.3005)."}, "notes": ["The bands, and so the gap, were made self-consistent with spin–orbit coupling, with no atom moved.", "Coordinates of k are in the reciprocal axes of the conventional cell.", "The remaining notes are on the crystal's structure and ground state.", "The gap in r²SCAN is typically 20 to 30% too narrow, by our tests."], "caution": "The crystal's structure or ground state is in some doubt; see the notes after the results.", "values": {"r²SCAN_gap_without_the_coupling_eV": 1.43, "r²SCAN_gap_with_the_coupling_eV": 1.37, "valence_top_at": "near k = (0, 0.42, 0)", "conduction_bottom_at": "near k = (0, 0.08, 0)", "valence_spin_splitting_meV": 15, "valence_spin_splitting_coefficient_α_eV_Å": 0.31, "conduction_spin_splitting_meV": 18, "conduction_spin_splitting_coefficient_α_eV_Å": 0.17}, "structure": {"cell": {"a": 3.755, "b": 8.679, "c": 6.535, "beta": 123.61}, "sites": [["Au", "2a", 0, 0.0057, 0], ["Ga", "2a", 0.446, 0.3845, 0.5588], ["S", "2a", 0.454, 0.1808, 0.772], ["S", "2a", 0.6904, 0.3959, 0.302]], "relaxed_in": "r²SCAN", "starting_structure": "a calculated one from the Alexandria database"}, "ground_state": {"method": "r²SCAN", "program": "dft", "energy_above_hull_meV_per_atom": 80, "magnetic_order": "none"}, "notes_on_the_results": {"notes": ["Without the coupling, neither edge is a threefold level that lies clear of the other bands, so no split-off energy is given.", "Spins at the valence edge: the band's two branches lie 15 meV apart. The edge lies 0.060 Å⁻¹ from the zone-boundary point k = (0, 0.5, 0), where time reversal makes them meet, and 4.3 meV higher than the band there. Near that point they part by 2αk, with a linear coefficient α of 0.31 eV Å roughly along [2 0 3], 0.13 along [0 1 0], and next to nothing at right angles to both. The edge's offset is partly in a direction with less splitting, and parts the levels only as 0.025 Å⁻¹ would at the largest α. The spins mix Rashba's pattern with Dresselhaus's. Their component along any one axis makes up at most 85% of their squared length, with each direction of k weighted by its splitting squared. Rashba's pattern makes up 33% of the spins' squared length, with the same weights.", "Spins at the conduction edge: the band's two branches lie 18 meV apart. The edge lies 0.060 Å⁻¹ from Γ, where time reversal makes them meet, and 7.0 meV lower than the band there. Near Γ they part by 2αk, with a linear coefficient α of 0.17 eV Å along [0 1 0], 0.14 along [3 0 1], and next to nothing at right angles to both. The spins mix Rashba's pattern with Dresselhaus's. Their component along any one axis makes up at most 60% of their squared length, with each direction of k weighted by its splitting squared. Rashba's pattern makes up 76% of the spins' squared length, with the same weights.", "The remaining notes are on the crystal's structure and ground state.", "Another structure of this formula, one built by analogy with a form of AgGaS₂, in space group Cc, lies 46 meV per atom below the crystal."]}, "run_times": {"this_property": ["r²SCAN+SOC single point with band energies (8 atoms, 60 k-points, with a search for the band edges over many further k-points): 21 s on 16 vCPUs (AMD EPYC)."]}}